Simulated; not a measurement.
{"formula": "ZrMn4P2", "space_group": "P4_2/mnm", "property": "plasma frequency and Fermi velocity", "method": {"name": "r²SCAN", "program": "The DFT code and BoltzTraP2 26.3.1", "known_error": "In our tests on 28 metals, its plasma frequencies missed the measured ones by 13% in the median and were mostly too high, most of all in the magnets Fe and FeSn, at 1.7 and 2.6 times the measured."}, "notes": ["BoltzTraP2 interpolated the bands from 1225 irreducible k-points. The sums over the Fermi surface are at 300 K, without spin–orbit coupling. The plasma frequency is Drude's, unscreened. All electrons are taken to have one mean free path λ, which isn't calculated. Correlations that make electrons heavier are left out.", "These are the figures of the magnetic order that is given, and can change much with that order.", "The remaining notes are on the crystal's structure and ground state.", "r²SCAN can give a metal moments that are too large, or that the real one lacks, and can choose the wrong order."], "values": {"plasma_frequency_eV": 2.08, "rms_fermi_velocity_1e5_m_per_s": 1.86, "resistivity_times_mean_free_path_1e-16_ohm_m2": 23.7, "lowest_plasma_frequency_eV": 1.9, "highest_plasma_frequency_eV": 2.16, "resistivity_times_mean_free_path_along_best_axis_1e-16_ohm_m2": 21.8, "resistivity_times_mean_free_path_along_worst_axis_1e-16_ohm_m2": 28.9}, "structure": {"cell": {"a": 7.019, "c": 3.748}, "sites": [["Zr", "2a", 0, 0, 0], ["Mn", "8i", 0.1564, 0.5899, 0], ["P", "4f", 0.2898, 0.2898, 0]], "relaxed_in": "r²SCAN", "starting_structure": "a calculated one, made by putting other elements into a structure from the Materials Project or the Crystallography Open Database and relaxing it with the learned potential PET-OMat"}, "ground_state": {"method": "r²SCAN", "program": "dft", "energy_above_hull_meV_per_atom": 39, "magnetic_order": "antiferromagnetic"}, "notes_on_the_results": {"notes": ["The plasma frequency is 2.16 eV in the ab plane and 1.90 along c, with a root mean square of 2.08. On their own k-mesh, these sums have 0.64 states per eV and atom at the Fermi level.", "The resistivity times λ is 21.8 × 10⁻¹⁶ Ω m² in the ab plane and 28.9 along c, with a harmonic mean of 23.7."]}, "run_times": {"this_property": ["r²SCAN single point with band energies, 9 runs (14 atoms, 512 k-points, spin-polarised): from 26 s (bands at 81 k-points) to 2.1 min (bands at 320 k-points) on 16 vCPUs, summing to 7.7 min.", "BoltzTraP2, band interpolation and Boltzmann transport, 4 runs (14 atoms): from 4 s (12 bands, 81 irreducible k-points) to 13 s (14 bands, 1,225 irreducible k-points) on 4 vCPUs (AMD EPYC), summing to 28 s.", "Together these used 2.1 vCPU-hours."]}}